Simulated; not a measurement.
{"formula": "(NH4)2CrCl6", "space_group": "Fm-3m", "property": "effective masses", "method": {"name": "r²SCAN+U+rVV10 without spin–orbit coupling or phonons, as the bare bands' conductivity masses, averaged over each edge's carriers at 300 K", "program": "The DFT code and BoltzTraP2 26.3.1", "known_error": "Our tests don't cover masses that fail their checks, or that are from a gap under 0.1 eV."}, "notes": ["These masses can depend strongly on the U, and with the same U two codes differed by a quarter in one of our tests. Real carriers in such a crystal may hop as small polarons, which are left out.", "The remaining notes are on the crystal's structure and ground state.", "In our tests on five chlorides and bromides, the gap in r²SCAN with a U was up to 1.5 eV too narrow.", "r²SCAN+U+rVV10 can choose the wrong magnetic order, or give one to a crystal that really has none."], "caution": "Some of these results are doubtful; see the notes after them.", "structure": {"cell": {"a": 9.66}, "sites": [["N", "8c", 0.25, 0.25, 0.25], ["H", "32f", 0.3112, 0.3112, 0.3112], ["Cr", "4a", 0, 0, 0], ["Cl", "24e", 0.2379, 0, 0]], "relaxed_in": "r²SCAN+U+rVV10 (U = 1 eV on Cr)", "starting_structure": "a calculated one, made by putting other elements into a structure from the Materials Project or the Crystallography Open Database and relaxing it with the learned potential PET-OMat"}, "values": {"electron_mass_mₑ": null, "hole_mass_mₑ": null}, "ground_state": {"method": "r²SCAN+U+rVV10", "program": "dft", "energy_above_hull_meV_per_atom": 31, "magnetic_order": "ferromagnetic", "kind_of_order_is_decided_in_this_method": false}, "notes_on_the_results": {"notes": ["Carrier masses, by BoltzTraP2 on the DFT code's bands in r²SCAN+U+rVV10 without spin–orbit coupling, whose gap is 0.06 eV. They are averaged over the carriers in all of a band edge's valleys at 300 K, with one relaxation time, and over magnetic domains. The figures in these notes are only a guide, and aren't given as values.", "Electrons, whose edge lies at Γ: 2.58 mₑ in all directions. Their density-of-states mass, that of one band with both spins which would hold as many carriers as all their valleys do, is 1.31 mₑ. At the edge's own wavevector, the next band of its spin lies 2.78 eV higher. Among the states within 0.1 eV of the edge, that vertical distance falls to about 2.41 eV. The other spin's edge lies about 2.00 eV higher.", "Holes, whose edge lies at Γ: 1.83 mₑ in all directions. Their density-of-states mass, that of one band with both spins which would hold as many carriers as all their valleys do, is 4.40 mₑ. At the edge's own wavevector, the next band of its spin lies 0.06 eV lower. Among the states within 0.1 eV of the edge, that vertical distance falls to zero. The other spin's edge lies about 0.01 eV lower.", "With a gap under 0.1 eV the masses are unsure, since a slight error in the levels could close it, or change a light mass greatly.", "The remaining notes are on the crystal's structure and ground state.", "The magnetic order is undecided, since the lowest states are too close to rank with confidence.", "The Cr ions lie on a symmetry axis and, by a rough count from the net moment, may have their d level partly filled, and no run started from a Jahn–Teller distortion that alternates from ion to ion. So r²SCAN+U+rVV10 could have missed a gap that needs such a distortion, or an order of the orbitals or charges."]}, "run_times": {"this_property": ["r²SCAN+U+rVV10 single point with band energies, 6 runs (17 atoms, 8×8×8 k-mesh, spin-polarised): from 14 s (bands at 7 k-points) to 42 s (bands at 320 k-points) on 16 vCPUs, summing to 2.5 min.", "BoltzTraP2, band interpolation and Boltzmann transport (17 atoms, 13 bands, 449 irreducible k-points): 23 s on 4 vCPUs (AMD EPYC).", "Together these used 42 vCPU-minutes."]}}